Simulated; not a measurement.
{"formula": "Y2RhIr4B4", "space_group": "Fmmm", "property": "orbital make-up of the electronic states", "method": {"name": "r²SCAN, with Löwdin's projections of the states", "program": "our DFT code", "known_error": "In our tests on 61 crystals, our DFT code and VASP agreed within 0.05 eV on a centre and 1 point on a share nine times in ten, but another choice of orbitals often changes a share by 10 to 60% of itself, and typically moves a centre by 0.1 eV, or by 0.3 for an early metal's d and 0.7 for a metal's p."}, "notes": ["Our DFT code projects the states on free atoms' orbitals, made orthogonal by Löwdin's method, and our own script averages over energy, so counts and shares are approximate.", "A shell's centre is the mean energy of the middle 80% of its filled states, over all its element's atoms, and its marks are the means around their 10% and 90% points. Its count includes its share of the bonds, so a formally empty shell has one too.", "Energies are from the Fermi level, and states are counted down to −12 eV, or −17 for Y 4d and B 2p. A shell may have gaps between its marks, so its centre is a mean and needn't be a level. Weight in a distant band can pull a mark far out, and the centre too.", "Densities of states are of both spins, and are converged to about 5%, except beside narrow peaks and in dips. Those at the Fermi level are averaged over about 0.1 eV, so beside a steep edge they take in its tail.", "The rest of the states lies in shells that aren't named, such as most elements' outer s, or in no orbital, as between the atoms. Most metals' empty p shells aren't projected on, so their neighbours' counts and shares take in part of that weight.", "The d shell of Y is wide enough to take in part of the neighbours' states, so its weight in the filled states and at the Fermi level can be too high.", "These states are calculated without spin–orbit coupling, which would split Ir 5d."], "values": {"filled_shells": {"Y 4d": {"electrons_per_atom": 2.0, "centre_eV": -3.37, "lower_mark_eV": -7.9, "upper_mark_eV": -0.6}, "Rh 4d": {"electrons_per_atom": 8.2, "centre_eV": -3.71, "lower_mark_eV": -6.6, "upper_mark_eV": -1.7}, "Ir 5d": {"electrons_per_atom": 7.8, "centre_eV": -4.22, "lower_mark_eV": -7.5, "upper_mark_eV": -1.7}, "B 2p": {"electrons_per_atom": 2.5, "centre_eV": -4.94, "lower_mark_eV": -7.7, "upper_mark_eV": -1.6}}, "states_at_the_fermi_level_per_eV_per_atom": 0.3, "mean_states_per_eV_per_atom_in_ranges_from_the_fermi_level": {"−1.5 to 0 eV": 0.29, "−0.3 to 0 eV": 0.21, "0 to 0.3 eV": 0.32, "0 to 1.5 eV": 0.46}, "shares_at_the_fermi_level_percent": {"Y 4d": 38, "Ir 5d": 22, "B 2p": 16, "Rh 4d": 13, "the rest": 11}, "states_at_the_fermi_level_per_eV_per_atom_of_its_element": {"Y 4d": 0.63, "Rh 4d": 0.43, "Ir 5d": 0.18, "B 2p": 0.14}}, "structure": {"cell": {"a": 5.483, "b": 9.688, "c": 11.351}, "sites": [["Y", "8i", 0, 0, 0.3595], ["Rh", "4a", 0, 0, 0], ["Ir", "8e", 0.25, 0.25, 0], ["Ir", "8f", 0.25, 0.25, 0.25], ["B", "16m", 0, 0.1563, 0.1327]], "relaxed_in": "r²SCAN", "starting_structure": "a calculated one from the Open Quantum Materials Database"}, "ground_state": {"method": "r²SCAN", "program": "our DFT code", "energy_above_hull_meV_per_atom": 20, "magnetic_order": "none"}, "notes_on_the_results": {"notes": ["Within 1.5 eV of the Fermi level the density of states, per eV and atom and averaged over about 0.1 eV, is highest (0.68) at +1.15 eV. Within 1.5 eV of the Fermi level it is lowest (0.11) at −0.60 eV."]}, "run_times": {"this_property": ["Our DFT code, r²SCAN single point with density of states (11 atoms, 8×8×8 k-mesh, 15×15×15 k-mesh for the density of states): 31 s on 16 vCPUs (AMD EPYC)."]}}